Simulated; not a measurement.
{"formula": "K4PbF6", "space_group": "R-3c", "property": "effective masses", "method": {"name": "r²SCAN without spin–orbit coupling or phonons, as the bare bands' conductivity masses, averaged over each edge's carriers at 300 K", "program": "The DFT code and BoltzTraP2 26.3.1"}, "notes": ["A carrier's mass is the harmonic mean over directions.", "The distance to the next band is the least at one k-point, among the states within 0.1 eV of the edge.", "Spin–orbit coupling on its heavy atoms can change the masses markedly.", "Coordinates of k are in the reciprocal axes of the conventional cell.", "The remaining notes are on the crystal's structure and ground state.", "Without spin–orbit coupling, the gap in r²SCAN of a halide of Tl or Pb is typically about 10% too narrow.", "With spin–orbit coupling a gap in r²SCAN is usually too narrow, so it needn't be nearer the real one than the gap without."], "caution": "Some of these results are doubtful; see the notes after them.", "values": {"electron_mass_mₑ": 2.5, "electron_masses_by_direction_mₑ": {"in the ab plane": 2.9, "along c": 2.0}, "electron_density_of_states_mass_mₑ": 7.5, "effective_density_of_conduction_states_at_300_K_per_cm3": 5.1e+20, "conduction_bottom_at": "near k = (0.39, 0.39, 0)", "distance_to_the_next_conduction_band_eV": 0.0, "hole_mass_mₑ": 7.6, "hole_masses_by_direction_mₑ": {"in the ab plane": 7.5, "along c": 7.9}, "hole_density_of_states_mass_mₑ": 9.2, "effective_density_of_valence_states_at_300_K_per_cm3": 7e+20, "valence_top_at": "zone-boundary point k = (0, 0, 1.5)", "distance_to_the_next_valence_band_eV": 0.0}, "structure": {"cell": {"a": 10.589, "c": 13.118}, "sites": [["K", "6a", 0, 0, 0.25], ["K", "18e", 0.3578, 0, 0.25], ["Pb", "6b", 0, 0, 0], ["F", "36f", 0.0301, 0.1955, 0.3897]], "relaxed_in": "r²SCAN", "starting_structure": "a calculated one from the Materials Cloud three-dimensional crystals database, as copied in the data set Massive Atomic Diversity"}, "ground_state": {"method": "r²SCAN", "program": "dft", "energy_above_hull_meV_per_atom": 57, "magnetic_order": "none"}, "notes_on_the_results": {"notes": ["The conduction band comes within 0.02 eV of its bottom at the zone-boundary point k = (0, 0.5, 1) too.", "Two bands meet at the valence top."], "on_the_method": {"known_error": "We have no test on bands as narrow as its holes', whose masses depend strongly on the functional, and whose real carriers often hop as small polarons."}}, "run_times": {"this_property": ["r²SCAN single point with band energies, 5 runs (22 atoms, 3×3×3 k-mesh): from 6 s (bands at 23 k-points) to 37 s (bands at 320 k-points) on 16 vCPUs (AMD EPYC), summing to 1.8 min.", "r²SCAN single point with band energies, 2 runs (22 atoms, 3×3×3 k-mesh): 11 s (bands at 1 k-point) and 17 s (bands at 14 k-points) on 4 vCPUs (AMD EPYC).", "BoltzTraP2, band interpolation and Boltzmann transport (22 atoms, 7 bands, 394 irreducible k-points): 8 s on 4 vCPUs (AMD EPYC).", "Together these used 31 vCPU-minutes."]}}